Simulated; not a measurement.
{"formula": "KNpVCl6", "space_group": "P-31c", "property": "refractive index and optical absorption", "method": {"name": "r²SCAN+U+rVV10 by independent particles, moved to HSE06's gap, without excitons, local fields, phonons or spin–orbit coupling", "program": "dft", "known_error": "We have no test on magnets, and in our tests on 54 other crystals with direct gaps over 1.2 eV, it missed the refractive index measured below the gap by 3% on average."}, "notes": ["Spin–orbit coupling, which is left out, splits a partly filled f shell, and may change the gap and this spectrum markedly.", "The onsets share the error of HSE06's gap. We have no test on such magnets, and in our tests on four magnetic dioxides of actinides HSE06 missed the measured gap by 0.3 eV on average.", "The remaining notes are on the crystal's structure and ground state.", "A partly filled 5f shell has several states in r²SCAN, and a calculation can end in one that is up to 0.1 eV per atom above the lowest, with another gap and another ranking of the magnetic orders.", "The ground state's moments on neptunium are the spins alone, without the orbital moments that spin–orbit coupling brings. The real moments on neptunium, and their order, may be quite different, or they may vanish.", "r²SCAN puts the filled 5f levels of neptunium too high and the empty ones too low, so the real gap may be much wider than r²SCAN's, as it was by 1.5 to 2 eV in our tests of three dioxides.", "With spin–orbit coupling a gap in r²SCAN+U+rVV10 is usually too narrow, so it needn't be nearer the real one than the gap without.", "r²SCAN+U+rVV10 can choose the wrong magnetic order, or give one to a crystal that really has none."], "caution": "Some of these results are doubtful; see the notes after them.", "values": {"refractive_index_at_long_wavelengths": 1.69, "electronic_permittivity": 2.85, "refractive_index_at_589_nm": 1.71, "refractive_index_at_589_nm_by_polarisation": {"across c": 1.73, "along c": 1.68}, "birefringence_at_long_wavelengths": 0.053, "birefringence_at_589_nm": 0.061, "abbe_number": 40, "onset_of_direct_absorption_at_1_per_μm_eV": 4.4, "onset_above_band_gap_eV": 0.63, "onset_of_direct_absorption_at_10_per_μm_eV": 5.05, "direct_absorption_at_589_nm_per_μm": 0, "efficiency_of_an_ideal_solar_cell_0.5_μm_thick_by_direct_absorption_percent": 0.0}, "structure": {"cell": {"a": 6.79, "c": 13.17}, "sites": [["K", "2b", 0, 0, 0], ["Np", "2c", "1/3", "2/3", 0.25], ["V", "2d", "2/3", "1/3", 0.25], ["Cl", "12i", 0.0273, 0.3774, 0.6379]], "relaxed_in": "r²SCAN+U+rVV10 (U = 1 eV on V)", "starting_structure": "a calculated one from the Alexandria database"}, "ground_state": {"method": "r²SCAN+U+rVV10", "program": "dft", "energy_above_hull_meV_per_atom": 66, "magnetic_order": "antiferromagnetic"}, "notes_on_the_results": {"notes": ["Every transition is moved up by 1.87 eV, which makes the least direct gap 3.79 eV, as in HSE06. The band gap in HSE06 is 3.77 eV, and without phonons nothing is absorbed between the two.", "The transition across r²SCAN+U+rVV10's least direct gap is forbidden or nearly so: its Kane energy 2|p|²/m is under 0.01 eV. No transition at that point up to 3.0 eV higher has a mean Kane energy of 1 eV.", "Direct absorption that is under 1 per μm, but can still matter in a thick piece, begins at the least direct gap of 3.79 eV.", "Some polarisation reaches 1 per μm at 3.92 eV, but from 3.99 to 4.38 eV none does, and only at 5.04 eV do they all. By axis, it is first reached at 4.39 eV across c and 5.02 eV along c. In between, the strongest absorption falls back to 0.08 per μm, at 4.25 eV.", "Up to 11 eV, the mean ε₂, smoothed by 0.1 eV, has peaks of 0.21 at 4.5 eV, 1.5 at 5.2 eV, 0.36 at 6.2 eV and 3.9 at 9.4 eV.", "In a magnet one shift for all transitions is crude, and those within an ion's own shell, which colour many such crystals, are missing. Its magnetic order, with its orbitals, has less symmetry than the given structure, and so adds to any difference between polarisations. Domains, or warmth, would average that part out. With Np, spin–orbit coupling could lower the edge by anything from almost nothing to about 1.2 eV, and no value from this spectrum is corrected for that. If p, d or f levels of Np form a band edge, spin–orbit coupling mixes them, which can brighten a weak or forbidden transition, though not one that parity forbids, and can shrink the spread between polarisations. r²SCAN+U+rVV10 misplaces the f levels of Np, so the transitions from or to them are unreliable.", "The order of its spins splits polarisations that the given structure makes alike, so the spread of the onsets is unsure, and the birefringence may owe something to that order.", "A weaker band lies below the main absorption, and the onset at 1 per μm may be either's.", "The remaining notes are on the crystal's structure and ground state.", "In its magnetic order, a distortion strains the crystal by up to 1.1% and shifts atoms by up to 0.05 Å, which is averaged out in the structure that is given.", "The ground state's band edges weren't searched for again with spin–orbit coupling, so its gap with that may be too wide."]}, "run_times": {"this_property": ["HSE06 single point with band energies, 2 runs (36 atoms, 6 k-points, bands at 6 k-points, spin-polarised): 16 to 20 min each on 32 vCPUs (Intel Xeon).", "PBEsol+U single point, 2 runs (36 atoms, 4 k-points, spin-polarised): 73 s to 8.6 min each on 4 vCPUs (Intel Xeon).", "PBEsol+U search for the lowest filling of the orbitals (36 atoms, 4 k-points, spin-polarised, light settings): 2.9 min on 4 vCPUs (Intel Xeon).", "r²SCAN+U+rVV10 single point with independent-particle optics, 2 runs (36 atoms, 54 k-points, spin-polarised): 1.9 min (1 k-point for the optics, 134 empty bands) and 2.7 h (252 empty bands, k·p interpolation between the k-points) on 16 vCPUs.", "Together these used 65 vCPU-hours."]}}